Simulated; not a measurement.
{"title": "The resistivity that dilute N adds to MoSi2", "method": "Plane-wave PAW DFT in our DFT code, at 570 eV with a Fermi–Dirac smearing of 0.1 eV. In a small cell of 81 sites, r²SCAN relaxed each defect from one or more shaken starts with no symmetry, and the lowest end was searched for lower electronic and magnetic states in each functional but LAK, which is run without spin, and only where r²SCAN finds no moment. A moment that gains under 0.01 eV is dropped. That form, and up to two within 0.2 eV of it, were then relaxed with their symmetry held in a large cell of 225 sites at the crystal's own lattice, which chose between them. The resistivity is that of a lone defect in the infinite metal, to all orders in the large cell's self-consistent potential (on 3×3×3 k-points), and is averaged over its equivalent sites and orientations. One at.% is one defect for each 100 of the crystal's atoms. PBEsol, RPBE and LAK take the same structure, scaled to their own volume of the crystal. It's the cold, dilute limit, with no phonons, clusters or Kondo effect, and with no spin–orbit coupling unless that is named.", "our tests": "In our r²SCAN tests on about ten symmetric defects in six good metals, a denser mesh or a smearing of 0.04 eV changed the resistivity by at most 2%, and a cell of half the size by at most 4% (or 5% for one very weak scatterer). On 28 impurities' places, about twice as many fresh starts of the same kinds found nothing lower by more than about 0.01 eV, but other kinds of start often did. The functionals' spread is no bound on the error. Every guest between the sites also had a separate search, which began with it in a host atom's place. That found a lower form for about one in twelve, all in compounds, and their records give that form or tell of it. About half of all the guests between the sites also had a wider search in VASP, which led to a form lower than ours for about 4% of them, so some of the rest probably have one too. Where H, B, C, N, O, F, P, S, Cl or Ar stands for a host atom, it was also searched from farther off that site. That found a lower form or pair at about one site in five, as their records say. Other guests had that search only in a few roomy hosts. About 600 of the searched sites also had a wider search in VASP, which led to a still lower form or pair at about 4% of them, so some of the rest probably have one too.", "lab check": "This method passed its lab check on elemental metals. The main method differed from the measured residual resistivities of 67 solutes and vacancies, in 12 elemental metals, by 30% on average, where our limit for passing is 35%. The 6 vacancies were off by a factor of 1.6 on average (5 too high), and the 12 solutes in cobalt by a factor of 1.6 on average (11 too low). The worst was a magnetic solute, too low by a factor of 4.9 in r²SCAN, but within a quarter in three other functionals. The main method differed from 6 less certain values, among them Ru's only two, by a factor of 2.3 on average. We found no measurement for Rh, Ir or a compound.", "host": {"formula": "MoSi2", "structure": "C11b", "space group": "I4/mmm (139)", "a, b and c in r²SCAN, Å": [3.202, 3.202, 7.819]}, "defects": [{"defect": "N between the sites", "the added resistivity in the dilute limit, in µΩ·cm per at.%, as a mean over directions": {"r²SCAN": 122.0, "PBEsol": 105.0, "RPBE": 109.0, "LAK": 144.0}, "the methods' range, as % of their mean": 32, "that resistivity along each axis, in r²SCAN": {"a": 62.3, "c": 242.0}, "that resistivity from the small cell, in r²SCAN": {"relaxed": 131.0}, "the relaxed defect, in r²SCAN": {"nearest atoms' distances from it, Å (and those of their sites in the perfect crystal)": ["2 Si at 1.75 (1.65)", "2 Mo at 2.05 (1.84)"], "largest move of a host atom, Å": 0.21, "swelling of the crystal at a fixed number of sites, Å³, from the stress": 10.4, "Bader charge, e": -2.16, "host atoms' median Bader charges, e": {"Mo": 0.15, "Si": -0.08}}, "search": {"starts": 7, "of which ended in this form": 5, "next lowest ends, in r²SCAN": [{"eV higher, in the small cell": 0.49, "nearest atoms": {"Si": 2, "Mo": 1}, "shortest distance, Å": 1.72}, {"eV higher, in the small cell": 0.7, "nearest atoms": {"Si": 2, "Mo": 2}, "shortest distance, Å": 1.72}]}, "doubts": ["Some of these results are doubtful; see the notes after them."], "notes_on_the_results": {"doubts": ["Defects add very much in this crystal, as they do in semimetals. The value is only the slope at vanishing concentration, with the pure, cold crystal's Fermi level. A whole at.% would shift and blur the bands, and may add far less, as it may at room temperature."]}}, {"defect": "N bound to a vacancy on the Mo site", "the added resistivity in the dilute limit, in µΩ·cm per at.%, as a mean over directions": {"r²SCAN": 124.0, "PBEsol": 121.0, "RPBE": 123.0, "LAK": 133.0}, "the methods' range, as % of their mean": 10, "that resistivity along each axis, in r²SCAN": {"a": 142.0, "c": 87.4}, "that resistivity from the small cell, in r²SCAN": {"relaxed": 135.0, "with the host's atoms left on their sites": 162.0}, "the relaxed defect, in r²SCAN": {"nearest atoms' distances from it, Å (and those of their sites in the perfect crystal)": ["1 Si at 1.73 (1.42)", "1 Si at 1.88 (2.02)", "2 Si at 1.94 (2.28)"], "largest move of a host atom, Å": 0.36, "distance from the site's middle, Å": 1.24, "swelling of the crystal at a fixed number of sites, Å³, from the stress": 0.5, "Bader charge, e": -2.46, "host atoms' median Bader charges, e": {"Mo": 0.15, "Si": -0.08}}, "search": {"starts": 10, "of which ended in this form": 1, "next lowest ends, in r²SCAN": [{"eV higher, in the large cell": 0.05, "nearest atoms": {"Si": 3}, "shortest distance, Å": 1.72}, {"eV higher, in the small cell": 0.56, "nearest atoms": {"Si": 4}, "shortest distance, Å": 1.77}, {"eV higher, in the small cell": 0.93, "nearest atoms": {"Si": 3, "Mo": 1}, "shortest distance, Å": 1.79}]}, "doubts": ["Some of these results are doubtful; see the notes after them."], "notes_on_the_results": {"doubts": ["Defects add very much in this crystal, as they do in semimetals. The value is only the slope at vanishing concentration, with the pure, cold crystal's Fermi level. A whole at.% would shift and blur the bands, and may add far less, as it may at room temperature."]}}, {"defect": "N bound to a vacancy on the Si site", "the added resistivity in the dilute limit, in µΩ·cm per at.%, as a mean over directions": {"r²SCAN": 24.6, "PBEsol": 19.6, "RPBE": 20.9, "LAK": 31.3}, "the methods' range, as % of their mean": 49, "that resistivity along each axis, in r²SCAN": {"a": 28.1, "c": 17.5}, "that resistivity from the small cell, in r²SCAN": {"relaxed": 37.3, "with the host's atoms left on their sites": 42.8}, "the relaxed defect, in r²SCAN": {"nearest atoms' distances from it, Å (and those of their sites in the perfect crystal)": ["1 Si at 1.75 (1.55)"], "largest move of a host atom, Å": 0.2, "distance from the site's middle, Å": 1.03, "swelling of the crystal at a fixed number of sites, Å³, from the stress": -1.0, "Bader charge, e": -1.79, "host atoms' median Bader charges, e": {"Mo": 0.16, "Si": -0.08}}, "search": {"starts": 7, "of which ended in this form": 2, "next lowest ends, in r²SCAN": [{"eV higher, in the small cell": 0.62, "nearest atoms": {"Si": 2, "Mo": 3}, "shortest distance, Å": 2.07}, {"eV higher, in the small cell": 3.87, "nearest atoms": {"Si": 1, "Mo": 2}, "shortest distance, Å": 1.8}, {"eV higher, in the small cell": 4.54, "nearest atoms": {"Si": 1, "Mo": 1}, "shortest distance, Å": 1.79}]}, "doubts": ["Some of these results are doubtful; see the notes after them."], "notes_on_the_results": {"doubts": ["Defects add very much in this crystal, as they do in semimetals. The value is only the slope at vanishing concentration, with the pure, cold crystal's Fermi level. A whole at.% would shift and blur the bands, and may add far less, as it may at room temperature.", "The small cell's value is 52% higher, so the large one's may not have converged.", "In r²SCAN, PBEsol, RPBE and LAK the program warns that the defect's disturbance fills the supercell."]}}], "where it sits": {"about": "Each place's energy over the lowest one's, in eV, with any host atom that it replaces returned to the crystal. Vibrations are left out, and this doesn't say how much dissolves. The energies depend on the host's chemical potentials, and are given at the two outer bounds, where one of its own point defects costs nothing. A compound that forms a second phase first can stop an eV or more short of either. A functional is left out if those defects lack it, or if in it they would form by themselves. A place that is lowest at both bounds is lowest at any composition, and otherwise these don't settle it.", "at the bound that is rich in Mo": {"between the sites": {"r²SCAN": 1.51, "PBEsol": 1.2, "RPBE": 1.24}, "bound to a vacancy on the Mo site": {"r²SCAN": 4.75, "PBEsol": 4.64, "RPBE": 4.36}, "bound to a vacancy on the Si site": {"r²SCAN": 0.0, "PBEsol": 0.0, "RPBE": 0.0}}, "at the bound that is rich in Si": {"between the sites": {"r²SCAN": 2.66, "PBEsol": 2.31, "RPBE": 2.24}, "bound to a vacancy on the Mo site": {"r²SCAN": 0.0, "PBEsol": 0.0, "RPBE": 0.0}, "bound to a vacancy on the Si site": {"r²SCAN": 4.1, "PBEsol": 3.98, "RPBE": 3.68}}, "halfway between those": {"between the sites": {"r²SCAN": 0.03, "PBEsol": 0.0, "RPBE": 0.0}, "bound to a vacancy on the Mo site": {"r²SCAN": 0.32, "PBEsol": 0.57, "RPBE": 0.44}, "bound to a vacancy on the Si site": {"r²SCAN": 0.0, "PBEsol": 0.24, "RPBE": 0.1}}}, "series": ["The resistivity of N between the sites in conductors for wiring (those whose own defects typically add over 60 µΩ·cm per at.%)", "The resistivity of foreign atoms between the sites of MoSi2", "The resistivity of N in place of an atom in conductors for wiring (those whose own defects typically add over 60 µΩ·cm per at.%)", "The resistivity of foreign atoms on the Mo site of MoSi2", "The resistivity of foreign atoms on the Si site of MoSi2"], "structures, in r²SCAN": {"crystal": {"primitive vectors, Å": [[0.0, -3.2017, 0.0], [-3.2017, 0.0, 0.0], [1.6009, -1.6009, -3.9094]], "atoms, Å": ["Mo 0 0 0", "Si -1.6009 -1.6009 -1.288", "Si 0 -3.2017 -2.6215"], "supercell, in primitive vectors": [[0, 5, 0], [-5, 0, 0], [-4, 4, 3]]}, "N between the sites": {"place in the crystal, Å": [0.0, -1.601, -0.903], "nearest atoms, from there": ["N 0 0 0", "Si -1.691 0 -0.467", "Si 1.691 0 -0.467", "Mo 0 -1.782 1.008", "Mo 0 1.782 1.008", "Si 0 1.724 -1.804", "Si 0 -1.724 -1.804", "Si 1.576 0 2.242", "Si -1.576 0 2.242", "Mo 1.597 0 -3.002", "Mo -1.597 0 -3.002", "Si -1.605 -3.216 -0.393", "Si 1.605 -3.216 -0.393", "Si -1.605 3.216 -0.393", "Si 1.605 3.216 -0.393", "Mo -3.18 -1.596 0.894", "Mo 3.18 -1.596 0.894", "Mo -3.18 1.596 0.894", "Mo 3.18 1.596 0.894", "Si 0 1.626 3.536", "Si 0 -1.626 3.536", "Si -3.203 1.631 -1.734", "Si 3.203 1.631 -1.734", "Si -3.203 -1.631 -1.734", "Si 3.203 -1.631 -1.734"]}, "N bound to a vacancy on the Mo site": {"place in the crystal, Å": [0.0, 0.0, 0.0], "nearest atoms, from there": ["N 0.172 0.172 -1.218", "Si -1.361 1.365 -1.162", "Si 1.365 -1.361 -1.162", "Si 1.502 1.502 -1.24", "Si -1.53 -1.53 1.252", "Si 1.57 1.57 1.279", "Si -1.572 1.582 1.281", "Si 1.582 -1.572 1.281", "Si 0.001 0.001 2.621", "Si -1.685 -1.685 -1.263", "Si -0.002 -0.002 -2.931", "Mo -0.013 -3.199 0.01", "Mo -3.199 -0.013 0.01", "Mo 0 3.233 0.023", "Mo 3.233 0 0.023", "Si 0 3.168 -2.597", "Si 3.168 0 -2.597", "Si -3.168 0.026 -2.6", "Si 0.026 -3.168 -2.6", "Si -3.202 -0.005 2.622", "Si -0.005 -3.202 2.622", "Si 0.003 3.212 2.624", "Si 3.212 0.003 2.624", "Mo 1.598 1.598 3.91", "Mo -1.597 1.599 3.911", "Mo 1.599 -1.597 3.911", "Mo -1.598 -1.598 3.911"]}, "N bound to a vacancy on the Si site": {"place in the crystal, Å": [-1.601, -1.601, -1.288], "nearest atoms, from there": ["N 0 0 1.031", "Si 1.51 1.51 -1.319", "Si -1.51 1.51 -1.319", "Si 1.51 -1.51 -1.319", "Si -1.51 -1.51 -1.319", "Mo 1.583 -1.583 1.293", "Mo -1.583 -1.583 1.293", "Mo 1.583 1.583 1.293", "Mo -1.583 1.583 1.293", "Mo 0 0 -2.719", "Si 0 0 2.776", "Si 0 -3.185 -0.028", "Si 0 3.185 -0.028", "Si -3.185 0 -0.028", "Si 3.185 0 -0.028", "Si 0 3.205 2.592", "Si 3.205 0 2.592", "Si -3.205 0 2.592", "Si 0 -3.205 2.592", "Mo 0 3.215 -2.641", "Mo -3.215 0 -2.641", "Mo 3.215 0 -2.641", "Mo 0 -3.215 -2.641", "Si -3.174 -3.174 -0.006", "Si 3.174 -3.174 -0.006", "Si -3.174 3.174 -0.006", "Si 3.174 3.174 -0.006"]}}, "run_times": ["r²SCAN relaxation of the perfect crystal in our DFT code (3 atoms): 12 s on 8 vCPUs (AMD EPYC).", "r²SCAN relaxations from several starts, without symmetry, in our DFT code, 3 runs (81 to 82 atoms): 908 to 2,215 s each on 16 vCPUs (AMD EPYC).", "r²SCAN search for lower electronic states in our DFT code, 3 runs (81 to 82 atoms): 355 to 1,048 s each on 16 vCPUs (AMD EPYC).", "PBEsol stresses of the perfect crystal, for its volume, in our DFT code (3 atoms): 15 s on 8 vCPUs (AMD EPYC).", "PBEsol search for lower electronic states in our DFT code, 3 runs (81 to 82 atoms): 127 to 223 s each on 16 vCPUs (AMD EPYC).", "RPBE stresses of the perfect crystal, for its volume, in our DFT code (3 atoms): 17 s on 8 vCPUs (AMD EPYC).", "RPBE search for lower electronic states in our DFT code, 3 runs (81 to 82 atoms): 209 to 475 s each on 16 vCPUs (AMD EPYC, Intel Xeon).", "r²SCAN relaxation in our DFT code, 4 runs (225 to 226 atoms): 300 to 1,312 s each on 16 vCPUs (AMD EPYC, Intel Xeon).", "r²SCAN residual resistivity in our DFT code, 8 runs (81 to 226 atoms): 113 to 612 s each on 16 vCPUs (AMD EPYC).", "PBEsol residual resistivity in our DFT code, 3 runs (225 to 226 atoms): 208 to 396 s each on 16 vCPUs (AMD EPYC).", "RPBE residual resistivity in our DFT code, 3 runs (225 to 226 atoms): 268 to 431 s each on 16 vCPUs (AMD EPYC).", "LAK stresses of the perfect crystal, for its volume, in our DFT code (3 atoms): 19 s on 8 vCPUs (AMD EPYC).", "LAK residual resistivity in our DFT code, 3 runs (225 to 226 atoms): 357 to 571 s each on 16 vCPUs (AMD EPYC, Intel Xeon).", "r²SCAN single point on the perfect supercell in our DFT code, 2 runs (81 to 225 atoms): 13 to 27 s each on 16 vCPUs (AMD EPYC).", "PBEsol single point on the perfect supercell in our DFT code (225 atoms): 24 s on 16 vCPUs (AMD EPYC).", "RPBE single point on the perfect supercell in our DFT code (225 atoms): 25 s on 16 vCPUs (AMD EPYC).", "r²SCAN stresses of the perfect crystal, for its volume, in our DFT code (3 atoms): 15 s on 8 vCPUs (AMD EPYC)."]}